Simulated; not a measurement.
{"formula": "LiCrS2", "space_group": "P-3m1", "property": "magnetocrystalline anisotropy and orbital moments", "method": {"name": "r²SCAN with spin–orbit coupling, in the projected form, by second variation", "program": "dft", "known_error": "On insulators with first-row d³ or high-spin d⁵ ions in our tests, it missed the measured anisotropy by up to 0.35 meV per magnetic atom. On eight of those in the DFT code, second variation missed by up to 0.13 meV, which was half of that crystal's measured value, and gave the wrong sign for one with a tiny anisotropy. r²SCAN has no unique form for spins that can tilt. On 60 random magnets with small cells, in the DFT code but with older PAW data and coarser k-meshes, the spin–orbit part in its multicollinear form, which we trust less, differed from the projected form's by a median of 21%, and had the other sign for 6. In the projected form, second variation came within 10% of self-consistent runs for 56 of the 58 of those that had both."}, "notes": ["These values belong to the calculated collinear order, which may well not be the real one, and another order would have others.", "The anisotropy is for 0 K, and includes the dipolar energy. We haven't tested the orbital moments against measurements.", "The remaining notes are on the crystal's structure and ground state.", "r²SCAN can choose the wrong magnetic order, or give one to a crystal that really has none."], "caution": "Some of these results are doubtful; see the notes after them.", "structure": {"cell": {"a": 3.479, "c": 6.01}, "sites": [["Li", "1a", 0, 0, 0], ["Cr", "1b", 0, 0, 0.5], ["S", "2d", "1/3", "2/3", 0.2762]], "relaxed_in": "r²SCAN", "starting_structure": "a measured one from the Crystallography Open Database"}, "values": {"anisotropy_constant_MJ_per_m3": 0.074, "anisotropy_energy_meV_per_magnetic_atom": 0.029, "easy_axis": "a", "hard_axis": "[0.21 0.41 1]", "direction_is_clear_of_the_known_error": false, "orbital_moments_μB": {"spins along a": {"Cr": -0.015}, "spins along [0.50 1 −0.10]": {"Cr": -0.015}}}, "ground_state": {"method": "r²SCAN", "program": "dft", "energy_above_hull_meV_per_atom": 0, "magnetic_order": "antiferromagnetic"}, "notes_on_the_results": {"notes": ["In the calculated order, spins are opposed in 1/3 of the Cr–Cr pairs at 3.48 Å. The real crystal's pattern can be another.", "Spin–orbit coupling is added to the collinear state by second variation. In r²SCAN the spin moments within atomic spheres are Cr ±2.71; S ±0.06 and ±0.01 μB. Without spin–orbit coupling, and on a rough k-mesh, the gap is about 1.9 eV.", "The easiest direction comes out as a. Spins along [0.50 1 −0.10] cost 0.0290 meV per magnetic atom more, and along [0.21 0.41 1], the hardest, 0.0463. The barrier between the first two is K = 0.074 MJ/m³. K is less than semilocal functionals usually miss by in an insulator, so which direction is easier isn't settled. The order has less symmetry than the crystal, and this is for the domain whose spins are reversed by the shortest step along [110] and kept by that along a.", "In meV per magnetic atom, the energy along [0.50 1 −0.10] less that along a is made of −0.0099 from spin–orbit coupling in second variation and +0.0389 from the dipolar fields between the atoms (without a sample's shape). Half the change in each element's spin–orbit energy is Li +0.0000, Cr −0.0108, S +0.0009. That splits what two elements cause together equally between them, and would add up to the first part if second order were exact.", "Orbital moments are means over a site's atoms, projected on orthogonalised (Löwdin) atomic orbitals, in second variation, and positive where parallel to the atom's spin.", "The dipolar part is summed over the spin density of the run without spin–orbit coupling. It leaves out each atom's field on itself, taking an atom to be all the points that lie nearest to it. With touching spheres as the atoms, it would be +0.0385 meV per magnetic atom, in place of +0.0389.", "In its projected form, r²SCAN sees the spin density only along the direction that is being tested, so a tilt of the spins away from that direction has no exchange field.", "The finest k-mesh has 384 points, with a smearing of 0.05 eV. The directions are compared by their free energies at that smearing. The PAW data and the cutoff, of 528 eV, are the defaults of the DFT code.", "The remaining notes are on the crystal's structure and ground state.", "In its magnetic order, a distortion strains the crystal by up to 0.5% and shifts atoms by up to 0.03 Å, which is averaged out in the structure that is given.", "Without a U, the gap in r²SCAN of a compound with moments on an open d shell can be several times too narrow."]}, "run_times": {"this_property": ["r²SCAN single point (16 atoms, 48 k-points, spin-polarised): 14 s on 4 vCPUs (Intel Xeon).", "NumPy and SciPy, dipolar sum over the spin density: 7 s on 4 vCPUs (Intel Xeon).", "r²SCAN single point with force-theorem magnetic anisotropy, continued from the converged state, 2 runs (16 atoms, 48 k-points, spin-polarised): 50 s and 3.2 min (384-point k-mesh for the non-self-consistent bands) on 4 vCPUs (Intel Xeon).", "Together these used 17 vCPU-minutes."]}}